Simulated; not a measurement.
{"series": "on bare Ta(110): M(C₅H₅)₂ dissociates at its bond to Cp", "what_changes": "the central atom M", "about": "These values are gathered from the members' own records, and the series may have further members that aren't given here. A pair of members is compared in the methods that have both. The methods disagree on it if two put it in opposite orders, each by more than any stated margin, and it's otherwise too close to tell if one is within that margin. Signs are counted likewise. A percentage is null where the mean size is within the margin. Agreement between methods doesn't show that they're right.", "quantities": [{"quantity": "the reaction energy, in eV", "methods_and_checks": ["Plane-wave PAW DFT on slabs in the DFT code, with no zero-point terms. A learned potential proposed the structures, r²SCAN+rVV10 converged them, and any other method is a single point on those. This sort of step missed our check against measurements. Against 10 barriers from the gas to the dissociation of H₂, CH₄ and NH₃ on elemental metals, derived from experiments, r²SCAN+rVV10 was off by 0.34 eV on average (55% of their mean size), and too low in 9. Of 24 differences over 0.3 eV between those cases, r²SCAN+rVV10 had the right sign in 24, and was off by 0.26 eV (35%) on average. Most of the references are for a rigid face, where ours relaxes. That of H₂ on Ru is on the way in from the gas, where ours is a later saddle. No precursor was checked. RPBE has no dispersion term, so can put a state that dispersion binds, as it does a large adsorbed molecule, far too high. The methods' agreement is therefore also counted without it."], "members": [{"member": "Co", "r²SCAN+rVV10": -5.35, "rev-vdW-DF2": -4.84, "RPBE": -2.96}, {"member": "Ru", "note": "Its own record lists a doubt.", "r²SCAN+rVV10": -5.26, "rev-vdW-DF2": -4.45, "RPBE": -2.66}], "agreement": {"margin": 0.03, "all methods but RPBE": {"on_each_member's_sign": {"agree": 2, "disagree": 0}, "on_each_pair's_order": {"agree": 1, "disagree": 0}}, "all methods": {"on_each_member's_sign": {"agree": 2, "disagree": 0}, "on_each_pair's_order": {"agree": 1, "disagree": 0}}, "rev-vdW-DF2 against r²SCAN+rVV10": {"on_each_member's_sign": {"agree": 2, "disagree": 0}, "on_each_pair's_order": {"agree": 1, "disagree": 0}, "mean_difference": 0.66, "mean_absolute_difference_as_percent_of_the_mean_size": 12.4, "mean_absolute_difference_in_changes_between_members_as_percent_of_their_mean_size": 333.3}, "RPBE against r²SCAN+rVV10": {"on_each_member's_sign": {"agree": 2, "disagree": 0}, "on_each_pair's_order": {"agree": 1, "disagree": 0}, "mean_difference": 2.49, "mean_absolute_difference_as_percent_of_the_mean_size": 47.0, "mean_absolute_difference_in_changes_between_members_as_percent_of_their_mean_size": 233.3}}}]}